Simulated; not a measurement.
{"material": "amorphous SiO₂/largely crystalline HfO₂ with an oxide layer of 50% B and 50% Mo", "family": "dipole layers between amorphous silica and largely crystalline hafnia", "design": {"dopant": "Mo", "codopant": "B", "share": 50}, "added_cations_1e14_per_cm2": {"B": 3.63, "Mo": 3.63}, "method": "Learned potentials made this structure. NEP89 quenched the two films, and PET-MAD relaxed them, and then, with every mass set to 25 u, melted the middle of the stack at 5000 K, held it at 3200 K for 4.5 ps, cooled it to 1400 K in 9 ps and then to 100 K, and relaxed it. r²SCAN at 500 eV (PAW, Γ point, dipole correction) then relaxed it for up to 12 steps, towards 0.12 eV/Å. Atoms tagged 0 stayed where the potentials put them, and those tagged 2 moved as one body. The undoped stacks' and crystalline oxides' values were calculated beforehand in the DFT code, with the same PAW files. A threshold shift is the vacuum step of a blank, which is the same stack with a layer of HfO₂, less this stack's.", "check_against_measurements": "This method missed its check: for six elements, differences between mean shifts were 0.32 V off, where 0.25 was allowed and predicting no change gives 0.44. That supports a large change's direction, and not its size. The other quantities are unchecked. No measured shift was compared for B. No measured shift was compared for Mo.", "limits": "There is no silicon channel, gate metal or fixed charge, and the layer was put at the interface by hand. The potentials have no explicit long-range electrostatics. PET-MAD's energies favour large dipoles more than r²SCAN's do, so it probably exaggerates differences between layers. The slab's free faces can set its gap. The melt's height is fixed by an assumed volume for each oxide, which the added thickness mostly repeats.", "note": "This is one small glass. Its step scatters from glass to glass by 0.6 to 1.2 V, depending on the layer, so only the mean of many is a prediction. A state's shares are as the DFT code divides it among the atoms, and another division would give other shares.", "zero_of_the_shifts": "The blank only adds HfO₂ to HfO₂, which should shift nothing, yet its vacuum step lies 0.26 ± 0.05 V from that of the stack with no layer, for an unknown cause. So the zero of these shifts is unsure by about that much, and those from the blank were mostly more negative than the measured ones. This layer's mean shift is negative from the blank and positive from the stack with no layer, so the calculation doesn't show which way it moves a threshold.", "threshold_shift_of_all_cells_V": {"mean": -0.224, "standard_error": 0.072, "cells": 122, "mean_from_the_stack_with_no_layer": 0.048}, "r2SCAN": {"vacuum_step_hafnia_less_silica_eV": -1.753, "slab_gap_eV": 1.809, "highest_filled_state_shares": {"O": 0.96, "Si": 0.0, "Hf": 0.02, "Mo": 0.01, "B": 0.02}, "lowest_empty_state_shares": {"O": 0.35, "Si": 0.0, "Hf": 0.05, "Mo": 0.6, "B": 0.0}, "threshold_shift_V": 0.746, "largest_force_left_eV_per_angstrom": 0.077, "dopants": {"B": {"effective_coordination_number": 2.95, "oxygen_bond_angstrom": 1.363, "share_of_its_oxygens_on_Si": 0.4, "share_of_its_oxygens_on_Hf": 0.3}, "Mo": {"effective_coordination_number": 4.19, "oxygen_bond_angstrom": 1.802, "share_of_its_oxygens_on_Si": 0.11, "share_of_its_oxygens_on_Hf": 0.58}}, "Si_O_Si_bridges": 45, "oxygens_on_one_Si": 6, "O_O_bonds": 0}, "structure_from_the_learned_potentials": {"cell_angstrom": [10.5, 10.5, 30.0], "elements": "O Si O Si O O O O O O Si O Si O O O O Si O Si O O O Si O O Si O O O O Si Si Si O O Si O Si O O O O O O O Si Si Si O Si O Si Si O Si O O O O Si O Si Si O O O O O O Si O O Hf O O Hf Hf Hf Hf O Hf O O Hf O Hf Hf Hf Hf O Hf O O O Hf O O Hf Hf O O O O O O O O O O O Hf Hf O O O O O Hf O Hf Hf O Hf Hf O O O Hf O O O O O O O Hf O O O O O O O O O O O O O Mo O O Mo O Mo B B B Mo O O O O B O O O O O", "tags": "01110011101001001010010001100110000011100011000111010000011110111111101121121222211212222111122112211222212212121121222121121112222112111112121111111111111111111111111111", "positions_angstrom": [[3.092, 1.121, 7.703], [1.225, 9.0, 13.14], [5.457, 5.959, 9.738], [5.938, 9.21, 10.973], [2.183, 6.984, 5.912], [3.866, 6.94, 7.952], [1.776, 2.228, 9.721], [10.126, 8.275, 9.917], [2.984, 1.036, 11.716], [9.058, 6.115, 8.621], [3.011, 10.111, 10.959], [5.565, 9.463, 7.544], [1.804, 0.98, 8.668], [10.121, 5.817, 10.746], [3.583, 2.873, 5.889], [0.832, 9.074, 6.55], [9.724, 2.594, 10.399], [8.568, 6.41, 7.11], [2.051, 10.173, 9.636], [7.041, 9.083, 8.106], [3.903, 4.361, 8.186], [1.597, 7.852, 14.194], [1.005, 6.893, 8.223], [4.42, 4.039, 6.672], [9.868, 6.897, 6.221], [5.592, 7.821, 11.679], [8.016, 0.602, 11.462], [9.535, 0.22, 5.542], [8.294, 2.97, 8.171], [0.857, 2.434, 12.322], [4.526, 9.828, 10.507], [8.001, 0.454, 6.075], [0.483, 0.132, 6.277], [3.167, 1.306, 6.098], [6.786, 10.088, 5.337], [8.024, 4.979, 6.488], [3.306, 5.145, 11.744], [7.521, 6.208, 11.679], [8.705, 5.153, 11.311], [7.524, 7.674, 7.352], [7.779, 2.079, 5.896], [0.487, 0.898, 7.724], [6.913, 8.926, 9.692], [9.269, 4.163, 12.491], [7.997, 10.326, 7.604], [5.934, 3.531, 6.878], [3.774, 6.914, 6.308], [8.26, 2.807, 9.741], [2.138, 2.339, 11.311], [2.44, 9.071, 12.056], [7.532, 3.424, 6.82], [4.862, 5.396, 12.134], [3.947, 5.738, 9.059], [5.308, 9.598, 5.947], [4.627, 8.132, 5.596], [0.841, 7.464, 6.699], [4.285, 0.281, 5.53], [7.387, 1.546, 10.275], [6.777, 10.193, 11.967], [10.39, 8.713, 12.266], [9.798, 2.688, 12.039], [4.343, 5.45, 5.844], [10.318, 6.758, 9.406], [5.925, 6.288, 11.28], [7.782, 4.22, 10.335], [2.312, 5.783, 12.808], [3.101, 3.572, 11.601], [2.911, 5.793, 10.284], [8.746, 1.551, 12.579], [1.712, 0.873, 5.465], [2.369, 6.432, 14.283], [5.31, 6.817, 18.985], [3.703, 3.112, 22.656], [6.668, 8.379, 19.132], [10.2, 1.481, 20.526], [8.904, 8.358, 24.611], [6.171, 1.197, 18.531], [10.201, 3.107, 24.239], [2.289, 8.359, 23.138], [4.953, 3.107, 24.241], [6.424, 10.107, 22.849], [6.257, 4.977, 19.091], [2.648, 6.78, 19.049], [8.953, 6.606, 22.653], [8.955, 10.271, 20.559], [8.904, 1.36, 24.611], [10.2, 6.606, 24.239], [10.202, 10.106, 24.24], [7.538, 1.357, 23.135], [1.362, 5.092, 19.261], [2.639, 8.391, 20.997], [3.804, 3.182, 20.473], [4.992, 1.527, 20.243], [8.953, 10.106, 22.654], [3.655, 8.36, 24.614], [3.53, 3.143, 17.011], [9.955, 1.916, 15.547], [3.654, 4.864, 24.615], [2.288, 4.86, 23.139], [4.077, 6.774, 20.596], [7.192, 3.08, 19.06], [0.845, 4.857, 24.661], [3.654, 1.36, 24.614], [8.904, 4.859, 24.612], [1.176, 6.609, 22.85], [6.191, 5.137, 17.009], [8.954, 3.108, 22.653], [6.097, 8.356, 24.659], [0.824, 0.564, 17.376], [6.426, 3.107, 22.85], [0.217, 9.583, 19.757], [4.952, 10.106, 24.24], [1.249, 1.113, 19.346], [7.815, 6.428, 19.028], [6.096, 1.357, 24.662], [7.749, 4.796, 21.009], [1.175, 3.108, 22.852], [1.175, 10.109, 22.851], [7.539, 4.857, 23.136], [7.743, 1.362, 21.084], [2.288, 1.359, 23.139], [9.037, 6.383, 20.536], [5.277, 9.876, 18.874], [7.538, 8.358, 23.136], [4.056, 10.09, 20.53], [2.455, 4.872, 20.922], [6.494, 4.827, 14.238], [3.703, 10.108, 22.656], [4.952, 6.606, 24.239], [6.424, 6.607, 22.849], [3.704, 6.61, 22.655], [5.046, 4.904, 20.804], [8.094, 8.334, 20.85], [0.846, 8.358, 24.663], [10.42, 5.571, 17.081], [1.186, 8.294, 17.421], [8.752, 3.026, 20.401], [0.309, 6.954, 19.727], [10.14, 4.574, 20.156], [0.846, 1.357, 24.663], [8.581, 6.775, 16.139], [6.096, 4.856, 24.661], [5.239, 8.429, 20.924], [2.129, 2.942, 19.047], [2.929, 10.07, 15.953], [3.862, 6.538, 14.854], [9.748, 2.622, 18.295], [7.472, 1.614, 16.798], [2.607, 9.986, 19.033], [4.467, 3.92, 18.661], [1.531, 8.37, 19.057], [6.342, 7.256, 15.415], [9.171, 10.163, 10.834], [1.584, 0.529, 15.726], [7.259, 8.383, 17.252], [5.496, 5.538, 15.376], [9.159, 5.626, 16.449], [9.9, 9.039, 11.025], [7.372, 7.488, 16.27], [8.917, 2.607, 16.715], [2.244, 2.172, 15.65], [8.613, 4.372, 16.206], [4.274, 4.096, 15.544], [1.341, 5.506, 15.152], [1.126, 5.296, 16.45], [2.548, 1.275, 20.981], [2.045, 4.77, 17.305], [4.715, 1.618, 17.3], [0.951, 10.331, 14.08], [7.757, 10.301, 19.012]]}, "structure_after_r2SCAN": {"cell_angstrom": [10.5, 10.5, 30.0], "elements": "O Si O Si O O O O O O Si O Si O O O O Si O Si O O O Si O O Si O O O O Si Si Si O O Si O Si O O O O O O O Si Si Si O Si O Si Si O Si O O O O Si O Si Si O O O O O O Si O O Hf O O Hf Hf Hf Hf O Hf O O Hf O Hf Hf Hf Hf O Hf O O O Hf O O Hf Hf O O O O O O O O O O O Hf Hf O O O O O Hf O Hf Hf O Hf Hf O O O Hf O O O O O O O Hf O O O O O O O O O O O O O Mo O O Mo O Mo B B B Mo O O O O B O O O O O", "tags": "01110011101001001010010001100110000011100011000111010000011110111111101121121222211212222111122112211222212212121121222121121112222112111112121111111111111111111111111111", "positions_angstrom": [[3.092, 1.121, 7.703], [1.239, 8.794, 13.07], [5.448, 5.977, 9.747], [5.957, 9.246, 10.986], [2.183, 6.984, 5.912], [3.866, 6.94, 7.952], [1.773, 2.208, 9.735], [10.071, 8.288, 9.857], [2.863, 0.947, 11.77], [9.058, 6.115, 8.621], [2.995, 10.067, 10.951], [5.565, 9.463, 7.544], [1.804, 0.98, 8.668], [10.12, 5.835, 10.739], [3.583, 2.873, 5.889], [0.832, 9.074, 6.55], [9.756, 2.657, 10.402], [8.568, 6.41, 7.11], [2.065, 10.154, 9.609], [7.041, 9.083, 8.106], [3.903, 4.361, 8.186], [1.658, 7.65, 14.106], [1.005, 6.893, 8.223], [4.42, 4.039, 6.672], [9.868, 6.897, 6.221], [5.599, 7.85, 11.682], [8.074, 0.611, 11.49], [9.535, 0.22, 5.542], [8.294, 2.97, 8.171], [0.902, 2.553, 12.321], [4.54, 9.876, 10.547], [8.001, 0.454, 6.075], [0.483, 0.132, 6.277], [3.167, 1.306, 6.098], [6.786, 10.088, 5.337], [8.024, 4.979, 6.488], [3.35, 5.041, 11.729], [7.512, 6.22, 11.684], [8.704, 5.177, 11.309], [7.524, 7.674, 7.352], [7.779, 2.079, 5.896], [0.487, 0.898, 7.724], [6.918, 8.951, 9.697], [9.269, 4.206, 12.501], [7.997, 10.326, 7.604], [5.934, 3.531, 6.878], [3.774, 6.914, 6.308], [8.285, 2.821, 9.743], [2.164, 2.317, 11.316], [2.44, 8.953, 11.984], [7.532, 3.424, 6.82], [4.87, 5.423, 12.157], [3.947, 5.738, 9.059], [5.308, 9.598, 5.947], [4.627, 8.132, 5.596], [0.841, 7.464, 6.699], [4.285, 0.281, 5.53], [7.46, 1.533, 10.28], [6.821, 10.207, 11.981], [10.398, 8.511, 12.212], [9.831, 2.748, 12.041], [4.343, 5.45, 5.844], [10.314, 6.762, 9.394], [5.921, 6.316, 11.285], [7.787, 4.229, 10.339], [2.293, 5.494, 12.83], [3.264, 3.46, 11.512], [2.923, 5.746, 10.302], [8.8, 1.593, 12.582], [1.712, 0.873, 5.465], [2.345, 6.196, 14.28], [5.061, 6.414, 18.986], [3.433, 2.741, 22.627], [6.395, 8.002, 19.078], [9.963, 1.079, 20.592], [8.634, 7.988, 24.582], [5.968, 0.834, 18.526], [9.931, 2.737, 24.21], [2.019, 7.989, 23.109], [4.683, 2.737, 24.211], [6.154, 9.737, 22.819], [6.027, 4.596, 19.108], [2.396, 6.434, 19.018], [8.683, 6.236, 22.624], [8.689, 9.887, 20.535], [8.634, 0.99, 24.581], [9.93, 6.236, 24.209], [9.932, 9.736, 24.21], [7.268, 0.987, 23.106], [1.121, 4.734, 19.189], [2.357, 8.029, 20.964], [3.532, 2.806, 20.447], [4.743, 1.166, 20.223], [8.683, 9.736, 22.624], [3.385, 7.99, 24.585], [3.419, 2.816, 16.94], [9.742, 1.71, 15.572], [3.384, 4.494, 24.586], [2.018, 4.49, 23.11], [3.812, 6.389, 20.573], [7.037, 2.724, 19.01], [0.575, 4.487, 24.632], [3.384, 0.99, 24.584], [8.634, 4.489, 24.582], [0.906, 6.239, 22.821], [5.943, 4.761, 16.996], [8.684, 2.737, 22.623], [5.827, 7.986, 24.63], [0.606, 0.151, 17.312], [6.156, 2.737, 22.821], [-0.07, 9.222, 19.693], [4.682, 9.736, 24.211], [0.946, 0.79, 19.294], [7.575, 6.066, 19.003], [5.826, 0.987, 24.632], [7.501, 4.423, 20.983], [0.905, 2.737, 22.822], [0.905, 9.739, 22.822], [7.269, 4.487, 23.106], [7.472, 0.988, 21.036], [2.018, 0.988, 23.11], [8.788, 6.015, 20.507], [5.023, 9.526, 18.854], [7.268, 7.988, 23.107], [3.798, 9.749, 20.496], [2.186, 4.516, 20.885], [6.346, 4.225, 14.228], [3.433, 9.738, 22.626], [4.682, 6.236, 24.21], [6.154, 6.237, 22.819], [3.434, 6.24, 22.626], [4.794, 4.526, 20.81], [7.826, 7.958, 20.828], [0.576, 7.988, 24.634], [10.379, 5.186, 17.155], [0.964, 7.928, 17.422], [8.546, 2.646, 20.399], [0.064, 6.602, 19.733], [9.882, 4.213, 20.075], [0.576, 0.986, 24.634], [8.568, 6.506, 16.358], [5.826, 4.486, 24.632], [4.952, 8.063, 20.888], [1.889, 2.588, 19.003], [2.853, 9.742, 16.008], [3.833, 6.241, 14.872], [9.618, 2.112, 18.36], [7.314, 1.239, 16.81], [2.34, 9.645, 19.015], [4.279, 3.511, 18.674], [1.284, 8.026, 19.066], [6.477, 6.701, 15.216], [9.25, 10.158, 10.934], [1.492, 0.167, 15.738], [6.881, 7.951, 17.179], [5.41, 5.111, 15.302], [9.07, 5.31, 16.619], [9.903, 8.978, 11.018], [7.274, 7.075, 16.246], [8.723, 2.275, 16.798], [2.076, 1.837, 15.703], [8.436, 4.093, 16.465], [4.082, 3.742, 15.429], [1.247, 5.391, 15.188], [1.086, 5.03, 16.454], [2.278, 0.927, 20.946], [2.008, 4.462, 17.271], [4.59, 1.278, 17.241], [0.915, 10.092, 14.042], [7.518, 9.892, 18.966]]}, "run_times": ["melt and quench of 2 cells with the learned potential PET-MAD, 64 runs (170 atoms): 2,168 to 5,358 s each on 4 vCPUs (AMD EPYC, Intel Xeon).", "r²SCAN relaxation, 128 runs (170 atoms): 112 to 1,341 s each on 16 vCPUs (AMD EPYC, Intel Xeon).", "HSE06 single point, 4 runs (170 atoms): 652 to 922 s each on 16 vCPUs (AMD EPYC, Intel Xeon)."]}